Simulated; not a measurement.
{"formula": "CoIr", "space_group": "Pnma", "property": "plasma frequency and Fermi velocity", "method": {"name": "r²SCAN", "program": "The DFT code and BoltzTraP2 26.3.1", "known_error": "In our tests on 28 metals, its plasma frequencies missed the measured ones by 13% in the median and were mostly too high, most of all in the magnets Fe and FeSn, at 1.7 and 2.6 times the measured."}, "notes": ["BoltzTraP2 interpolated the bands from 6032 irreducible k-points. The sums over the Fermi surface are at 300 K, without spin–orbit coupling. The plasma frequency is Drude's, unscreened. All electrons are taken to have one mean free path λ, which isn't calculated. Correlations that make electrons heavier are left out.", "These are the figures of the magnetic order that is given, and can change much with that order.", "The remaining notes are on the crystal's structure and ground state.", "r²SCAN puts the magnetic metals Cr, Fe and Co too low in energy beside many of their compounds, so one that has been made can seem unstable, most of all where that element is among its competing phases.", "r²SCAN can give a metal moments that are too large, or that the real one lacks, and can choose the wrong order."], "caution": "The crystal's structure or ground state is in some doubt; see the notes after the results.", "values": {"plasma_frequency_eV": 4.46, "rms_fermi_velocity_1e5_m_per_s": 2.92, "resistivity_times_mean_free_path_1e-16_ohm_m2": 8.13, "lowest_plasma_frequency_eV": 4.35, "highest_plasma_frequency_eV": 4.6, "resistivity_times_mean_free_path_along_best_axis_1e-16_ohm_m2": 7.41, "resistivity_times_mean_free_path_along_worst_axis_1e-16_ohm_m2": 9.33, "spin_polarisation_of_current_percent": -35}, "structure": {"cell": {"a": 4.556, "b": 4.218, "c": 5.258}, "sites": [["Co", "4c", 0.0796, 0.25, 0.1247], ["Ir", "4c", 0.0858, 0.25, 0.6265]], "relaxed_in": "r²SCAN", "starting_structure": "a calculated one from the Alexandria database"}, "ground_state": {"method": "r²SCAN", "program": "dft", "energy_above_hull_meV_per_atom": 49, "magnetic_order": "ferromagnetic"}, "notes_on_the_results": {"notes": ["The plasma frequency is 4.60 eV along b, 4.41 along c and 4.35 along a, with a root mean square of 4.46.", "The resistivity times λ is 7.41 × 10⁻¹⁶ Ω m² along b, 7.88 along c and 9.33 along a, with a harmonic mean of 8.13.", "The mean plasma frequency is 2.54 eV for the majority spin and 3.66 eV for the minority spin, which add in squares. In these sums the two spins have 0.58 and 0.55 states per eV and atom, with root-mean-square velocities of 2.33 and 3.43 × 10⁵ m/s. With one relaxation time, the current's spin polarisation is 35%, in favour of the minority spin.", "The remaining notes are on the crystal's structure and ground state.", "Another structure of this formula, one from the Materials Project in space group P-6m2, lies 38 meV per atom below the crystal."]}, "run_times": {"this_property": ["r²SCAN single point with band energies, 26 runs (8 atoms, 864 k-points, spin-polarised): from 20 s (bands at 320 k-points) to 34 s (bands at 464 k-points) on 16 vCPUs (AMD EPYC), summing to 11 min.", "BoltzTraP2, band interpolation and Boltzmann transport, 4 runs (8 atoms): from 5 s (17 bands, 140 irreducible k-points) to 46 s (18 bands, 2,277 irreducible k-points) on 4 vCPUs (AMD EPYC), summing to 70 s.", "BoltzTraP2, band interpolation and Boltzmann transport (8 atoms, 18 bands, 6,032 irreducible k-points): 2.2 min on 32 vCPUs (Intel Xeon).", "Together these used 4.3 vCPU-hours."]}}